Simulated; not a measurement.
{"formula": "CaPdAu5", "space_group": "I-4m2", "property": "electric field gradients and quadrupole couplings", "method": {"name": "r²SCAN", "program": "our DFT code", "known_error": "These runs use's own PAW data, which differ from the ground state's."}, "notes": ["The gradients are for atoms at rest. Vzz is the tensor's principal value of largest size. A coupling is the size of eQVzz/h, for the isotope's tabulated quadrupole moment Q (Stone, IAEA, INDC(NDS)-0833, 2021). A site's number counts its element's sites in the structure's order.", "Spin–orbit coupling is left out, which can move the gradients at and beside Au. In our tests it moved some heavy elements' by next to nothing, and Bi's in Bi₂Se₃ by over half."], "caution": "Some of these results are doubtful; see the notes after them.", "values": {"sites": {"Ca": {"Vzz_1e21_V_per_m2": 0.86, "asymmetry": 0.0, "isotope": "43Ca", "quadrupole_coupling_size_MHz": 0.844, "highest_NQR_line_MHz": 0.181}, "Pd": {"Vzz_1e21_V_per_m2": -4.13, "asymmetry": 0.0, "isotope": "105Pd", "quadrupole_coupling_size_MHz": 65.8, "highest_NQR_line_MHz": 19.8}, "Au1": {"Vzz_1e21_V_per_m2": -11.5, "asymmetry": 0.0, "Vzz_axis": "along c (towards a neighbouring Pd)", "isotope": "197Au", "quadrupole_coupling_size_MHz": 152, "highest_NQR_line_MHz": 76.1}, "Au2": {"Vzz_1e21_V_per_m2": 19.1, "asymmetry": 0.99, "isotope": "197Au", "quadrupole_coupling_size_MHz": 252, "highest_NQR_line_MHz": 145}}}, "structure": {"cell": {"a": 7.016, "c": 5.412}, "sites": [["Ca", "2a", 0, 0, 0], ["Pd", "2c", 0, 0.5, 0.25], ["Au", "2d", 0, 0.5, 0.75], ["Au", "8g", 0.3019, 0.3019, 0]], "relaxed_in": "r²SCAN", "starting_structure": "a guess, made by putting other elements into another crystal's structure, and relaxing or resizing it with learned potentials"}, "ground_state": {"method": "r²SCAN", "program": "our DFT code", "energy_above_hull_meV_per_atom": 0, "magnetic_order": "none"}, "notes_on_the_results": {"notes": ["By Löwdin's projections in our DFT code, Au1's d orbitals hold 9.73 electrons, and dxy + dx²−y² − (dxz + dyz)/2 − dz² is +0.01, with z along the axis of Vzz; Au2's d orbitals hold 9.75 electrons, and dxy + dx²−y² − (dxz + dyz)/2 − dz² is 0.00, with z along the axis of Vzz. These counts move charge from anions to cations, so they compare only between sites with like neighbours, and to about 0.03 electron. A positive imbalance makes Vzz more positive, but uneven p orbitals, which aren't counted, often outweigh it.", "The gradient at Pd is what is left of large parts that cancel. In our repeats of gradients over 0.3 × 10²¹ V/m² that passed our other checks, our DFT code's and VASP's sizes differed by over a quarter at 3 of 36 sites of Pd.", "The gradient at Au1 and Au2 is less sure than the known error says. Those of linear gold(I) were 11 to 38% too small, and those of square-planar gold(III) up to 1.9 mm/s off, most of all where the measured one is near zero.", "At Ca and Pd, a coarser mesh of k-points may change the gradient by up to a quarter, or by 0.04 × 10²¹ V/m² where it is small.", "Where the asymmetry is near 1, Vzz's sign and axis say little."]}, "run_times": {"this_property": ["Our DFT code, r²SCAN single point with electric field gradients (7 atoms, 2,880 k-points): 3.3 min on 4 vCPUs (Intel Xeon).", "Our DFT code, r²SCAN single point with electric field gradients on a coarser k-mesh as a check (7 atoms, 1,372 k-points): 80 s on 4 vCPUs (Intel Xeon).", "Our DFT code, r²SCAN single point (7 atoms, 9×9×9 k-mesh): 26 s on 4 vCPUs (AMD EPYC).", "Together these used 20 vCPU-minutes."]}}